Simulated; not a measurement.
{"formula": "C7H9CuIN", "space_group": "C2/c", "property": "effective masses", "method": {"name": "r²SCAN+rVV10 without spin–orbit coupling or phonons, as the bare bands' conductivity masses, averaged over each edge's carriers at 300 K", "program": "The DFT code and BoltzTraP2 26.3.1", "known_error": "We have no test on bands as narrow as its holes', whose masses depend strongly on the functional, and whose real carriers often hop as small polarons, while in our tests the electrons' masses of 12 semiconductors were 8% off HSE06's."}, "notes": ["A carrier's mass is the harmonic mean over directions.", "The distance to the next band is the least at one k-point, among the states within 0.1 eV of the edge.", "A density-of-states mass gives the effective density of states at 300 K, and can lie under the conductivity mass where a band isn't parabolic.", "Spin–orbit coupling on its heavy atoms can change the masses markedly.", "Values are capped at 50 mₑ. A heavier mass is only rough, and the interpolation's noise can make it far too light.", "Coordinates of k are in the reciprocal axes of the conventional cell.", "The remaining notes are on the crystal's structure and ground state.", "r²SCAN binds monovalent Cu in halides too weakly against divalent Cu and the metal, by 0.3 to 0.5 eV for each Cu atom in our tests against measurement. So it makes the real CuCl, CuBr and CuI unstable, and halides with less Cu too stable.", "r²SCAN+rVV10 puts Cu's and Ag's filled d levels too high, so such a compound's gap is typically 0.6 to 1.1 eV too narrow, and can close."], "structure": {"cell": {"a": 13.51, "b": 15.188, "c": 8.094, "beta": 99.2}, "sites": [["N", "8f", 0.098, 0.1901, 0.0574], ["H", "8f", 0.1124, 0.4047, 0.3417], ["H", "8f", 0.0728, 0.3142, 0.5777], ["H", "8f", 0.0959, 0.2488, 0.2868], ["H", "8f", 0.1046, 0.1425, 0.8204], ["H", "8f", 0.0751, 0.4736, 0.1659], ["H", "8f", 0.1549, 0.4196, 0.8922], ["H", "8f", 0.2013, 0.3393, 0.6372], ["H", "8f", 0.2032, 0.4529, 0.2343], ["H", "8f", 0.1618, 0.2284, 0.6002], ["Cu", "8f", 0.0565, 0.0735, 0.1371], ["C", "8f", 0.1052, 0.2609, 0.1581], ["C", "8f", 0.1106, 0.2013, 0.8978], ["C", "8f", 0.1237, 0.3453, 0.1039], ["C", "8f", 0.1311, 0.2827, 0.8317], ["C", "8f", 0.1287, 0.423, 0.2184], ["C", "8f", 0.1377, 0.3551, 0.938], ["C", "8f", 0.1431, 0.2915, 0.652], ["I", "8f", 0.137, 0.0454, 0.4487]], "relaxed_in": "r²SCAN+rVV10", "starting_structure": "a measured one from the Crystallography Open Database"}, "values": {"electron_mass_mₑ": 2.6, "electron_masses_by_direction_mₑ": {"at 9° from the normal to the ab plane": 2.0, "along b": 3.0, "at 9° from a": 3.2}, "electron_density_of_states_mass_mₑ": 2.2, "effective_density_of_conduction_states_at_300_K_per_cm3": 8.3e+19, "conduction_bottom_at": "Γ", "distance_to_the_next_conduction_band_eV": 0.16, "hole_mass_mₑ": 3.9, "hole_masses_by_direction_mₑ": {"along c": 1.3, "along b": "over 50", "normal to the bc plane": "over 50"}, "hole_density_of_states_mass_mₑ": 5.9, "effective_density_of_valence_states_at_300_K_per_cm3": 3.6e+20, "valence_top_at": "zone-boundary point k = (0, 1, 0)", "distance_to_the_next_valence_band_eV": 0.12}, "ground_state": {"method": "r²SCAN+rVV10", "program": "dft", "energy_above_hull_meV_per_atom": 143, "magnetic_order": "none"}, "notes_on_the_results": {"notes": ["Holes, whose edge lies at the zone-boundary point k = (0, 1, 0): 1.33 mₑ along c, 200 along b and 260 normal to the bc plane, with a harmonic mean of 3.95. Their density-of-states mass, with all bands and valleys, is 5.89 mₑ. At the edge's own wavevector, the next band lies 0.19 eV lower. Among the states within 0.1 eV of the edge, that vertical distance falls to about 0.12 eV.", "The remaining notes are on the crystal's structure and ground state.", "Its volume ends 7% smaller than in the measured structure from which it began. The calculation leaves out thermal and zero-point expansion."]}, "run_times": {"this_property": ["r²SCAN+rVV10 single point with band energies, 5 runs (76 atoms, 12 k-points): from 15 s (bands at 24 k-points) to 88 s (bands at 320 k-points) on 16 vCPUs (AMD EPYC), summing to 4.8 min.", "BoltzTraP2, band interpolation and Boltzmann transport (76 atoms, 9 bands, 376 irreducible k-points): 5 s on 4 vCPUs (AMD EPYC).", "Together these used 78 vCPU-minutes."]}}